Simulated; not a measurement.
{"formula": "Sr3GeO", "space_group": "Pnma", "property": "band gap under pressure", "method": {"name": "r²SCAN+rVV10, from cells of slightly less and more volume with the shape and atoms relaxed, at 0 K", "program": "dft", "known_error": "In our tests of r²SCAN on nine mostly stiff crystals without moments, the gap's dE/d ln V was on average 1.0 eV from the measured one and its dE/dP 7 meV per GPa, though a soft crystal's error per GPa can be many times that."}, "caution": "The crystal's structure or ground state is in some doubt; see the notes after the results.", "values": {"gap_slope_with_pressure_meV_per_GPa": -48.3, "gap_slope_with_log_volume_eV": 2.46, "least_direct_gap_slope_with_log_volume_eV": 2.46, "hydrostatic_bulk_modulus_GPa": 50.9}, "structure": {"cell": {"a": 7.109, "b": 10.06, "c": 7.109}, "sites": [["Sr", "4c", 0.0073, 0.25, 0.0575], ["Sr", "8d", 0.2234, 0.0297, 0.7231], ["Ge", "4c", 0.4805, 0.25, -0.0046], ["O", "4a", 0, 0, 0]], "relaxed_in": "r²SCAN+rVV10", "starting_structure": "a measured one from the Crystallography Open Database"}, "ground_state": {"method": "r²SCAN+rVV10", "program": "dft", "energy_above_hull_meV_per_atom": 0, "band_gap_eV": 0.54, "magnetic_order": "none"}, "notes_on_the_results": {"notes": ["With 2% less and more volume (steps of 0.02 in ln V), and the shape and atoms relaxed, the pressure changes by +1.06 and −0.97 GPa, which is a bulk modulus of 50.9 GPa. Each 1% of volume changes a by 0.38%, b by 0.34% and c by 0.29%.", "The r²SCAN+rVV10 gap changes by −50 meV when squeezed and by +48 meV when stretched, so dE/d ln V is 2.46 eV and dE/dP is −48.3 meV per GPa.", "The gap stays direct, so the least direct gap has nearly the same slope.", "The remaining notes are on the crystal's structure and ground state.", "At its size, the gap in r²SCAN+rVV10 is typically 20 to 40% too narrow, by our tests, and can be under half the real one."]}, "run_times": {"this_property": ["r²SCAN+rVV10 relaxation in a fixed cell, 6 runs (20 atoms, 72 k-points): from 16 s (1 step) to 2.1 min (5 steps) on 16 vCPUs, summing to 6.8 min.", "r²SCAN+rVV10 single point with band energies, 3 runs (20 atoms, bands at 33 k-points): from 12 s to 15 s (both of those: 54 k-points) on 16 vCPUs (AMD EPYC), summing to 42 s.", "Together these used 2.0 vCPU-hours."]}}